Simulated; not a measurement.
{"formula": "SrCaSe2", "space_group": "R-3m", "property": "refractive index and optical absorption", "method": {"name": "r²SCAN+rVV10 by independent particles, moved to HSE06's gap, without excitons, local fields, phonons or spin–orbit coupling", "program": "dft", "known_error": "In our tests on 54 crystals with direct gaps over 1.2 eV, it missed the refractive index measured below the gap by 3% on average, while Abbe numbers were about a quarter too high, and absorption near the edge was often only half the measured."}, "notes": ["The onsets share the error of HSE06's gap. In our tests on 150 semiconductors to which it gave 1 to 4 eV, HSE06 missed the measured gap by 0.3 eV on average, and was up to about 1 eV too narrow in ionic ones.", "Coordinates of k are in the reciprocal axes of the conventional cell.", "The remaining notes are on the crystal's structure and ground state.", "The gap in r²SCAN+rVV10 is typically 20 to 30% too narrow, by our tests."], "caution": "Some of these results are doubtful; see the notes after them.", "values": {"refractive_index_at_long_wavelengths": 2.21, "electronic_permittivity": 4.86, "refractive_index_at_589_nm": 2.31, "birefringence_at_long_wavelengths": 0.002, "birefringence_at_589_nm": 0.003, "abbe_number": 16, "onset_of_direct_absorption_at_1_per_μm_eV": 3.82, "onset_above_band_gap_eV": 0.84, "onset_of_direct_absorption_at_10_per_μm_eV": 3.93, "direct_absorption_at_589_nm_per_μm": 0, "efficiency_of_an_ideal_solar_cell_0.5_μm_thick_by_direct_absorption_percent": 0.2}, "structure": {"cell": {"a": 4.295, "c": 21.062}, "sites": [["Sr", "3a", 0, 0, 0], ["Ca", "3b", 0, 0, 0.5], ["Se", "6c", 0, 0, 0.2456]], "relaxed_in": "r²SCAN+rVV10", "starting_structure": "a calculated one from the Alexandria database"}, "ground_state": {"method": "r²SCAN+rVV10", "program": "dft", "energy_above_hull_meV_per_atom": 10, "magnetic_order": "none"}, "notes_on_the_results": {"notes": ["Every transition is moved up by 0.56 eV, which makes the least direct gap 3.82 eV, as in HSE06. The band gap in HSE06 is 2.99 eV, and without phonons nothing is absorbed between the two.", "The transition across r²SCAN+rVV10's least direct gap, at the zone-boundary point k = (0, 0.5, 1), is allowed: its Kane energy 2|p|²/m is 2.39 eV, as a mean over polarisations (1.2 across c and 4.8 along c). Another strong transition lies only 0.04 eV higher, and isn't counted.", "The polarisations' onsets lie close together: their spread, from where one reaches 1 per μm to where all do, is 0.01 eV.", "Up to 11 eV, the mean ε₂, smoothed, has a peak of 7.8 at 6.8 eV.", "Sunlight (AM1.5G) offers 1.9 mA/cm² above the band gap of 2.99 eV, of which a film 500 nm thick on a mirror, with no reflection at its front, absorbs 0.1 by direct transitions. With only the radiative loss of a perfect absorber with that gap, a film's efficiency would be 0.2%. With so indirect a gap a real film also absorbs with a phonon's help, as silicon does, and could be far more efficient.", "Spin–orbit coupling, which is left out, narrows the least direct gap by 0.12 eV, and may move the onsets by as much."]}, "run_times": {"this_property": ["HSE06 single point (4 atoms, 108 k-points): 9 s on 16 vCPUs (AMD EPYC).", "r²SCAN+rVV10 single point with independent-particle optics, 2 runs (4 atoms, 196 k-points): 14 s (1 k-point for the optics, 20 empty bands) and 2.8 min (31 empty bands) on 4 vCPUs (AMD EPYC).", "Together these used 14 vCPU-minutes."]}}